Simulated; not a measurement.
{"material": "amorphous Sr₃₁B₂₈Al₂₃Si₁₈ oxynitride with 42% N", "nominal_atomic_percent": {"Al": 10.52, "B": 12.81, "N": 22.79, "O": 31.47, "Si": 8.23, "Sr": 14.18}, "how_its_cells_were_made": "The learned potential PET-MAD-S 1.6 cooled 6 melts of about 98 atoms (starting temperature 3600 to 4300 K) at 100 to 120 K/ps, with its pressure corrected to DFT's, to 45% of their starting temperature, and then to 300 K in a few ps. VASP, in r²SCAN+rVV10 without spin, then relaxed each glass's atoms and volume at 0 K. Springs kept the hot anions from pairing. So fast a quench leaves more disorder than a real glass has, and the composition may really crystallise or unmix.", "caution": "Some of these results are doubtful; see the notes after them.", "cell": "Number 1 of 6. One cell's values scatter about the glass's.", "atoms_in_the_cell": {"Al": 10, "B": 12, "N": 22, "O": 30, "Si": 8, "Sr": 14}, "structure": {"method": "A learned potential's quench, last relaxed in r²SCAN+rVV10 by our DFT code.", "cubic_cell_side_angstrom": 11.039, "positions_angstrom": {"Al": [[9.29, 9.25, 10.99], [4.7, 5.94, 1.31], [10.24, 10.07, 2.23], [0.32, 4.62, 6.09], [6.61, 8.75, 1.21], [8.24, 7.74, 6.15], [1.2, 7.56, 5.38], [6.4, 7.49, 10.15], [1.74, 0.92, 2.05], [3.46, 7.91, 10.46]], "B": [[4.14, 0.94, 9.62], [8.89, 10.36, 5.2], [9.89, 6.82, 3.92], [2.23, 2.61, 0.26], [8.97, 5.65, 5.88], [6.13, 2.94, 5.32], [10.07, 9.04, 4.72], [0.87, 4.3, 8.72], [5.68, 8.46, 5.57], [0.96, 2.98, 3.87], [6.53, 9.28, 3.66], [10.49, 4.59, 3.11]], "N": [[5.98, 7.11, 0.85], [7.52, 8.99, 10.59], [7.39, 8.71, 2.87], [8.73, 6.6, 4.79], [5.75, 9.74, 4.7], [4.8, 7.43, 5.42], [4.55, 1.87, 8.77], [5.87, 2.99, 6.74], [9.32, 9.2, 5.99], [8.55, 6.22, 7.15], [0.57, 3.6, 7.62], [3.76, 10.97, 10.35], [10.2, 5.85, 2.88], [10.8, 3.29, 3.08], [1.2, 1.81, 0.54], [3.21, 3.48, 0.06], [3.21, 6.25, 0.24], [1.25, 4.99, 9.76], [10.79, 7.94, 4.17], [7.28, 1.38, 8.76], [5.96, 1.7, 4.51], [9.79, 10.34, 4.06]], "O": [[9.3, 10.84, 0.95], [9.65, 4.48, 5.68], [6.62, 4.03, 4.62], [3.88, 4.89, 8.88], [5.58, 10.23, 1.28], [10.1, 9.44, 9.44], [10.34, 8.58, 1.22], [7.89, 0.18, 5.54], [1.35, 1.0, 7.75], [1.3, 3.67, 4.99], [0.9, 10.5, 2.45], [10.39, 1.6, 6.16], [3.81, 4.96, 5.42], [6.67, 8.42, 6.59], [9.61, 5.79, 9.74], [8.29, 3.89, 8.4], [3.28, 8.97, 0.92], [5.66, 0.21, 6.9], [6.96, 6.0, 9.27], [1.69, 8.99, 6.21], [8.42, 2.78, 10.75], [4.88, 7.98, 9.36], [2.16, 8.5, 9.43], [1.8, 1.94, 3.53], [4.44, 5.96, 3.08], [10.02, 1.82, 8.84], [2.35, 6.94, 4.22], [0.71, 6.26, 6.45], [3.44, 0.49, 1.96], [5.62, 4.39, 1.39]], "Si": [[8.44, 5.51, 8.72], [4.01, 10.42, 0.92], [5.92, 1.67, 7.78], [3.83, 6.34, 4.55], [2.92, 4.95, 10.23], [8.5, 2.46, 9.16], [0.04, 1.93, 7.57], [6.2, 0.26, 5.32]], "Sr": [[7.25, 0.68, 0.37], [3.23, 3.25, 7.05], [1.42, 7.69, 2.01], [5.63, 5.64, 7.05], [8.08, 10.09, 8.21], [10.47, 3.91, 0.32], [0.2, 7.39, 8.67], [1.03, 10.77, 9.94], [4.4, 3.24, 3.08], [7.08, 5.91, 2.95], [8.74, 2.44, 4.65], [5.79, 3.83, 10.17], [3.64, 9.25, 7.67], [1.05, 0.03, 5.22]]}}, "density": {"method": "The volume that VASP's r²SCAN+rVV10 gave after the learned potential's quench.", "known_error": "It was 4% from the measured density (root mean square) in 45 oxide glasses and dense films.", "g_per_cm3": 3.26}, "thermal_conductivity": {"method": "Calculated by the harmonic theory of Allen and Feldman, in r²SCAN+rVV10 without spin, by our plane-wave PAW DFT code. That relaxed the cell's atoms again at its volume, to 0.003 eV/Å, and found its force constants by perturbation theory, at 500 eV and Γ. They were interpolated to 4×4×4 wavevectors, with the long-ranged forces of the Born charges. A mode's diffusivity sums its couplings to the others by the heat flux, and we gave that sum's delta function a Gaussian's standard deviation of 1.4 meV, which is four spacings of the lower half of the modes. The modes have Bose–Einstein statistics, and the structure is frozen at every temperature. Anharmonicity, the long free paths of sound waves, any electrons' heat and a film's interfaces are left out.", "known_error": "It usually reads low, and it failed its check on films. For about 55 bulk oxide glasses at room temperature, it gave a median 0.8 of the measured value, and 0.65 to 1.1 for eight in ten. About a quarter of those were measured as diffusivities, which we multiplied by our own heat capacities. For 19 oxide and nitride films the median was 0.8 too, but that range was 0.5 to 1.6, and it predicted the changes between one laboratory's films no better than assuming none. In–Zn and In–Ga–Zn oxides read 0.45 to 0.75, and no oxide of Hf or Zr could be checked. Other temperatures are nearly unchecked, and the cold values can be much lower still, as Si₃N₄'s was at 100 K.", "at_300_k_w_per_m_k": 0.629, "along_x_y_and_z_at_300_k_w_per_m_k": [0.624, 0.659, 0.605], "by_temperature_w_per_m_k": {"100 K": 0.36, "150 K": 0.467, "200 K": 0.54, "250 K": 0.592, "300 K": 0.629, "400 K": 0.678, "500 K": 0.707, "600 K": 0.726}}, "dielectric_response": {"method": "Perturbation theory in r²SCAN+rVV10 by our DFT code, on a shifted 2×2×2 mesh, with the ions' part from the harmonic modes at Γ. One soft mode can dominate that part in a cell.", "known_error": "These weren't themselves checked against measurements. In 356 oxide cells both constants were a median 2% above those of a method in VASP, whose static constant erred by about 25% against measured oxides. That one was 1.6 to 1.8 times too high for five of nine films with much La or Zr, and only 0.4 to 0.6 of the four highest measured constants, those of Nb₂O₅, SrTa₂O₆, LaLuO₃ and a bismuth borate.", "electronic_dielectric_constant": 3.09, "static_dielectric_constant": 10.3, "mean_born_charges_e": {"Al": 2.49, "B": 1.65, "N": -2.09, "O": -1.93, "Si": 3.12, "Sr": 2.44}}, "notes_on_the_results": {"caution": ["In this cell, as last relaxed in r²SCAN+rVV10 by our DFT code, boron has only two neighbours within 2 Å at 5 of 12 sites. The learned potential's fast quench often leaves such atoms, which a real glass needn't have. In r²SCAN+rVV10, cells with them typically have a harmonic mode at 1,800 to 2,100 cm⁻¹, which cells without them lack."]}, "run_times": ["r²SCAN+rVV10 relaxation, perturbation theory with a field and Allen–Feldman sums in our DFT code (96 atoms): 472 s on 16 vCPUs (AMD EPYC)."]}